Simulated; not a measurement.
{"formula": "K2HBO2", "space_group": "Cmc2_1", "property": "electric field gradients and quadrupole couplings", "method": {"name": "r²SCAN", "program": "dft", "known_error": "In our tests on 74 crystals, 83 quadrupole couplings of various elements lay typically 10% from the measured ones, and within 25% four times in five, though small ones can be far off."}, "notes": ["The gradients are for atoms at rest. Vzz is the tensor's principal value of largest size. A coupling is the size of eQVzz/h, for the isotope's tabulated quadrupole moment Q (Stone, IAEA, INDC(NDS)-0833, 2021).", "Our tests had no ²H. Where water or a CH₃, NH₃ or NH₄ group turns, a measured coupling is an average, and can be far smaller.", "The remaining notes are on the crystal's structure and ground state.", "The gap in r²SCAN is typically 20 to 30% too narrow, by our tests."], "structure": {"cell": {"a": 11.071, "b": 5.803, "c": 5.676}, "sites": [["K", "8b", 0.1501, 0.2466, 0], ["H", "4a", 0, 0.4352, 0.3127], ["B", "4a", 0, 0.2762, 0.4677], ["O", "8b", 0.1114, 0.2075, 0.5304]], "relaxed_in": "r²SCAN", "starting_structure": "a calculated one from the Alexandria database"}, "values": {"sites": {"K": {"Vzz_1e21_V_per_m2": 1.08, "asymmetry": 0.27, "isotope": "39K", "quadrupole_coupling_size_MHz": 1.58, "highest_NQR_line_MHz": 0.8}, "H": {"Vzz_1e21_V_per_m2": 1.35, "asymmetry": 0.06, "isotope": "2H", "quadrupole_coupling_size_MHz": 0.093, "highest_NQR_line_MHz": 0.071}, "B": {"Vzz_1e21_V_per_m2": 2.71, "asymmetry": 0.57, "Vzz_axis": "at 90° to the line to its nearest atom, an H", "isotope": "11B", "quadrupole_coupling_size_MHz": 2.66, "highest_NQR_line_MHz": 1.4}, "O": {"Vzz_1e21_V_per_m2": -6.01, "asymmetry": 0.14, "isotope": "17O", "quadrupole_coupling_size_MHz": 3.72, "highest_NQR_line_MHz": 1.11}}}, "ground_state": {"method": "r²SCAN", "program": "dft", "energy_above_hull_meV_per_atom": 54, "magnetic_order": "none"}, "notes_on_the_results": {"notes": ["By Löwdin's projections, B's p orbital along the axis of Vzz holds 0.59 electrons, and the two across it 0.73 each on average. These counts move charge from anions to cations, so they compare only between sites with like neighbours, and to about 0.03 electron. In our tests an imbalance of under 0.2 electron followed the gradient poorly."]}, "run_times": {"this_property": ["r²SCAN single point with electric field gradients (12 atoms, 240 k-points): 18 s on 4 vCPUs (Intel Xeon).", "r²SCAN single point (12 atoms, 240 k-points): 23 s on 4 vCPUs (Intel Xeon).", "Together these used 2.7 vCPU-minutes."]}}